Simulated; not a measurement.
{"formula": "LiSrBO3", "space_group": "P2_1/c", "property": "the gap and the moments in a hybrid functional", "method": {"name": "a hybrid functional, starting from the crystal as relaxed in r²SCAN", "program": "dft", "settings": {"hybrid": "r2SCAN0"}, "run_in": "r²SCAN0", "as_run": ["The DFT code calculated the crystal as relaxed in r²SCAN, with no atom moved, in r²SCAN0, which has 25% exact exchange at every range, with the rest of exchange and correlation from r²SCAN."], "in_general": "Bands and any moments are made self-consistent in the hybrid from the ground state's magnetic order, with atoms held and without spin–orbit coupling. The less a crystal screens, the more exact exchange it needs. In our tests against 125 nonmagnetic solids' measured gaps, HSE06 was mostly nearer where PBE0 gave under 5 eV, which averaged 0.5 too wide. PBE0 was nearer above. Beyond 6.5 eV both fell short. The DFT code gives the levels and the moments, and our own scripts find the band edges among them."}, "notes": ["The DFT code calculated the crystal as relaxed in r²SCAN, with no atom moved, in r²SCAN0, which has 25% exact exchange at every range, with the rest of exchange and correlation from r²SCAN."], "values": {"band_gap_by_r²SCAN0_in_eV": 7.33}, "structure": {"cell": {"a": 6.478, "b": 6.699, "c": 7.682, "beta": 122.64}, "sites": [["Li", "4e", 0.0915, 0.0918, 0.1937], ["Sr", "4e", 0.3347, 0.6238, 0.135], ["B", "4e", 0.2359, 0.135, 0.9256], ["O", "4e", 0.0582, 0.1123, 0.7168], ["O", "4e", 0.2574, 0.5098, 0.5621], ["O", "4e", 0.3851, 0.1997, 0.4924]], "relaxed_in": "r²SCAN", "starting_structure": "a measured one from the Crystallography Open Database"}, "notes_on_the_results": {"notes": ["Band gap (r²SCAN0): 7.33 eV, indirect, from the zone-boundary point k = (0.5, 0, 0) to Γ. The least direct gap is 7.59 eV, at a point near k = (0.02, 0, 0.06). r²SCAN's own gap is 5.16 eV, and its least direct gap is 5.41 eV. Here k is in the reciprocal axes of the conventional cell."]}, "run_times": {"this_calculation": ["r²SCAN0 single point with band energies (24 atoms, 3×3×3 k-mesh, bands at 8 k-points): 24 s on 16 vCPUs (AMD EPYC)."]}}